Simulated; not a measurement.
{"formula": "Ag2SnTe2Se", "space_group": "Cmc2_1", "property": "spin–orbit splittings at the band edges", "method": {"name": "r²SCAN with spin–orbit coupling", "program": "dft", "known_error": "In our tests on 11 semiconductors with no atom heavier than tellurium, r²SCAN's split-off energies were typically 5% under the measured ones (in Carrier and Wei, arXiv:cond-mat/0403409), while its gaps are usually too narrow, and its spin splittings have had only one test against measurement (Sakano et al., arXiv:1205.3005)."}, "notes": ["The bands, and so the gap, were made self-consistent with spin–orbit coupling, with no atom moved.", "Coordinates of k are in the reciprocal axes of the conventional cell.", "The remaining notes are on the crystal's structure and ground state.", "The ground state's two gaps alone don't show whether spin–orbit coupling has inverted the bands.", "r²SCAN+rVV10 puts Cu's and Ag's filled d levels too high, so such a compound's gap is typically 0.6 to 1.1 eV too narrow, and can close."], "caution": "Some of these results are doubtful; see the notes after them.", "values": {"r²SCAN_gap_without_the_coupling_eV": 0.18, "r²SCAN_gap_with_the_coupling_eV": 0.09, "valence_top_at": "near k = (0.04, 0.04, 0)", "conduction_bottom_at": "near k = (0, 0.02, 0)", "valence_spin_splitting_meV": 120, "valence_spin_splitting_coefficient_α_eV_Å": 2.6, "conduction_spin_splitting_meV": 63, "conduction_spin_splitting_coefficient_α_eV_Å": 2.0}, "structure": {"cell": {"a": 13.449, "b": 7.629, "c": 7.246}, "sites": [["Ag", "8b", 0.1559, 0.1683, 0], ["Sn", "4a", 0, 0.3402, 0.494], ["Te", "8b", 0.1681, 0.1746, 0.379], ["Se", "4a", 0, 0.3385, 0.8631]], "relaxed_in": "r²SCAN+rVV10", "starting_structure": "a calculated one from the Alexandria database"}, "ground_state": {"method": "r²SCAN+rVV10", "program": "dft", "energy_above_hull_meV_per_atom": 58, "magnetic_order": "none"}, "notes_on_the_results": {"notes": ["In so narrow a gap the coupling may have inverted the bands, which this calculation doesn't check.", "r²SCAN's gap with the coupling, 0.09 eV, is well under HSE06's with spin–orbit coupling, 0.37, which can make the spin splittings many times too large.", "Without the coupling, neither edge is a threefold level that lies clear of the other bands, so no split-off energy is given.", "Spins at the valence edge: the band's two branches lie 121 meV apart. The edge lies 0.039 Å⁻¹ from Γ, where time reversal makes them meet, and 57 meV higher than the band there. Near Γ they part by 2αk, with a linear coefficient α of 2.65 eV Å along [0 1 0], 1.55 along [1 0 0], and next to nothing at right angles to both. The spins mix Rashba's pattern with Dresselhaus's. Their component along any one axis makes up at most 89% of their squared length, with each direction of k weighted by its splitting squared. But the spin–orbit field that splits the branches keeps less to one axis than the spins do, since they follow it more fully along some axes than along others. The field's share, which is the largest α² over the sum of α² along α's three principal axes, is 74%, and counts as the overall share. Rashba's pattern makes up 81% of the spins' squared length, with the same weights.", "Spins at the conduction edge: the band's two branches lie 63 meV apart. The edge lies 0.017 Å⁻¹ from Γ, where time reversal makes them meet, and 22 meV lower than the band there. Near Γ they part by 2αk, with a linear coefficient α of 1.98 eV Å along [0 1 0], 1.41 along [1 0 0], and next to nothing at right angles to both. The spins circle round the point at right angles to k, in Rashba's pattern. Their component along any one axis makes up at most 74% of their squared length, with each direction of k weighted by its splitting squared. But the spin–orbit field that splits the branches keeps less to one axis than the spins do, since they follow it more fully along some axes than along others. The field's share, which is the largest α² over the sum of α² along α's three principal axes, is 66%, and counts as the overall share. Rashba's pattern makes up 94% of the spins' squared length, with the same weights."]}, "run_times": {"this_property": ["r²SCAN single point, 2 runs (12 atoms): 32 s (36 k-points) and 43 s (5×5×5 k-mesh) on 4 vCPUs (Intel Xeon).", "r²SCAN single point with band energies, 2 runs (12 atoms, 72 k-points): 37 s (bands at 11 k-points) and 3.5 min (bands at 76 k-points) on 4 vCPUs.", "r²SCAN+SOC single point with band energies (12 atoms, 48 k-points, with a search for the band edges over many further k-points): 99 s on 16 vCPUs (AMD EPYC).", "Together these used 48 vCPU-minutes."]}}